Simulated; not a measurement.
{"formula": "LuNiAl2", "space_group": "Cmcm", "property": "shifts of the vibrations at Γ with pressure", "method": {"name": "harmonic modes at Γ, from force constants by perturbation theory in r²SCAN, in cells with 2% less and more volume, with the shape and atoms relaxed", "program": "The DFT code, with our own scripts for the modes and their slopes", "known_error": "In our only test on a metal, Sb, the slope was nearly twice the measured one, while in 14 insulators without moments, half of 62 measured slopes, all under 10 cm⁻¹ per GPa, were met within 0.4."}, "notes": ["A Grüneisen parameter is −d ln ν/d ln V, and a slope is that times the frequency over the bulk modulus, both at zero pressure and 0 K.", "In our tests, two codes' Grüneisen parameters differed by up to 0.15 for lines above 170 cm⁻¹, and mostly by up to 0.4 for those from 90 to 150, and none under 90 was compared. For a line near 90 cm⁻¹ that pressure softens fast, they were −5.9 and −4.4.", "In our tests on 20 non-magnetic metals in r²SCAN, 1.5 times the k-points along each axis changed the highest line's Grüneisen parameter by 3% or less in 18, and by 10 and 14% in the other two.", "The k-points can move a metal's low modes far: in our tests a denser mesh raised one by half in one metal, and made a large imaginary one real in another."], "caution": "Some of these results are doubtful; see the notes after them.", "values": {"highest_mode_slope_cm-1_per_GPa": 4.7, "highest_mode_gruneisen_parameter": 1.32, "least_gruneisen_parameter_of_modes_from_50_cm-1": 0.91, "modes": [{"frequency_cm-1": 100, "symmetry": "B1g", "allowed_in": "Raman", "gruneisen_parameter": 1.9, "slope_cm-1_per_GPa": 1.8, "kinetic_energy_and_motion": "Lu 99%"}, {"frequency_cm-1": 100, "symmetry": "Ag", "allowed_in": "Raman", "gruneisen_parameter": 1.2, "slope_cm-1_per_GPa": 1.2, "kinetic_energy_and_motion": "Lu 91%"}, {"frequency_cm-1": 107, "symmetry": "B3g", "allowed_in": "Raman", "gruneisen_parameter": 1.5, "slope_cm-1_per_GPa": 1.5, "kinetic_energy_and_motion": "Lu 96%"}, {"frequency_cm-1": 125, "symmetry": "B1u", "allowed_in": "infrared", "gruneisen_parameter": 1.5, "slope_cm-1_per_GPa": 1.8, "kinetic_energy_and_motion": "Ni 47%, Lu 35%, Al 18%"}, {"frequency_cm-1": 143, "symmetry": "B3u", "allowed_in": "infrared", "gruneisen_parameter": 2.1, "slope_cm-1_per_GPa": 2.8, "kinetic_energy_and_motion": "Ni 49%, Lu 37%"}, {"frequency_cm-1": 168, "symmetry": "B2u", "allowed_in": "infrared", "gruneisen_parameter": 2.1, "slope_cm-1_per_GPa": 3.4, "kinetic_energy_and_motion": "Ni 56%, Lu 35%"}, {"frequency_cm-1": 178, "symmetry": "B1g", "allowed_in": "Raman", "gruneisen_parameter": 1.02, "slope_cm-1_per_GPa": 1.7, "kinetic_energy_and_motion": "Ni 86%"}, {"frequency_cm-1": 180, "symmetry": "Ag", "allowed_in": "Raman", "gruneisen_parameter": 1.54, "slope_cm-1_per_GPa": 2.6, "kinetic_energy_and_motion": "Ni 94%"}, {"frequency_cm-1": 199, "symmetry": "B3g", "allowed_in": "Raman", "gruneisen_parameter": 0.91, "slope_cm-1_per_GPa": 1.7, "kinetic_energy_and_motion": "Ni 71%, Al 28%"}, {"frequency_cm-1": 228, "symmetry": "B1u", "allowed_in": "infrared", "gruneisen_parameter": 1.03, "slope_cm-1_per_GPa": 2.2, "kinetic_energy_and_motion": "Al 95%"}, {"frequency_cm-1": 249, "symmetry": "B2u", "allowed_in": "infrared", "gruneisen_parameter": 1.15, "slope_cm-1_per_GPa": 2.7, "kinetic_energy_and_motion": "Al 73%, Ni 23%"}, {"frequency_cm-1": 256, "symmetry": "Au", "allowed_in": "neither Raman nor infrared", "gruneisen_parameter": 1.4, "slope_cm-1_per_GPa": 3.4, "kinetic_energy_and_motion": "Al 100%"}, {"frequency_cm-1": 267, "symmetry": "Ag", "allowed_in": "Raman", "gruneisen_parameter": 1.66, "slope_cm-1_per_GPa": 4.2, "kinetic_energy_and_motion": "Al 94%"}, {"frequency_cm-1": 267, "symmetry": "B3g", "allowed_in": "Raman", "gruneisen_parameter": 1.65, "slope_cm-1_per_GPa": 4.2, "kinetic_energy_and_motion": "Al 84%"}, {"frequency_cm-1": 292, "symmetry": "B3g", "allowed_in": "Raman", "gruneisen_parameter": 1.2, "slope_cm-1_per_GPa": 3.3, "kinetic_energy_and_motion": "Al 86%"}, {"frequency_cm-1": 296, "symmetry": "B3u", "allowed_in": "infrared", "gruneisen_parameter": 1.4, "slope_cm-1_per_GPa": 4.0, "kinetic_energy_and_motion": "Al 67%, Ni 31%"}, {"frequency_cm-1": 299, "symmetry": "B1u", "allowed_in": "infrared", "gruneisen_parameter": 1.43, "slope_cm-1_per_GPa": 4.1, "kinetic_energy_and_motion": "Al 68%, Ni 29%"}, {"frequency_cm-1": 305, "symmetry": "B2g", "allowed_in": "Raman", "gruneisen_parameter": 1.06, "slope_cm-1_per_GPa": 3.1, "kinetic_energy_and_motion": "Al 100%"}, {"frequency_cm-1": 324, "symmetry": "B1g", "allowed_in": "Raman", "gruneisen_parameter": 1.18, "slope_cm-1_per_GPa": 3.6, "kinetic_energy_and_motion": "Al 86%"}, {"frequency_cm-1": 356, "symmetry": "B2u", "allowed_in": "infrared", "gruneisen_parameter": 1.31, "slope_cm-1_per_GPa": 4.4, "kinetic_energy_and_motion": "Al 99%"}, {"frequency_cm-1": 370, "symmetry": "Ag", "allowed_in": "Raman", "gruneisen_parameter": 1.32, "slope_cm-1_per_GPa": 4.7, "kinetic_energy_and_motion": "Al 98%"}], "bulk_modulus_GPa": 105, "percent_change_of_axes_for_1_percent_of_volume": {"a": 0.23, "b": 0.42, "c": 0.35}}, "structure": {"cell": {"a": 4.014, "b": 9.84, "c": 6.779}, "sites": [["Lu", "4c", 0, 0.0634, 0.25], ["Ni", "4c", 0, 0.786, 0.25], ["Al", "8f", 0, 0.3467, 0.0536]], "relaxed_in": "r²SCAN", "starting_structure": "a calculated one from the Materials Project"}, "ground_state": {"method": "r²SCAN", "program": "dft", "energy_above_hull_meV_per_atom": 0, "magnetic_order": "none"}, "notes_on_the_results": {"notes": ["If it's really a metal, free electrons largely hide the infrared lines.", "A separate calculation of its harmonic spectrum, by frozen waves, found no imaginary mode at its own wavevectors."]}, "run_times": {"this_property": ["r²SCAN relaxation in a fixed cell, 6 runs (8 atoms, 750 k-points): from 6 s (1 step) to 35 s (4 steps) on 16 vCPUs, summing to 2.2 min.", "r²SCAN DFPT Γ-point phonons with their ground state, 3 runs (8 atoms, 750 k-points): 14 to 22 min each on 16 vCPUs (Intel Xeon), summing to 58 min.", "Together these used 16 vCPU-hours."]}}